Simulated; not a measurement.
{"formula": "Li2NpCl6", "space_group": "P4_2/mnm", "property": "relaxed structure and formation energy", "method": {"name": "r²SCAN", "program": "dft", "known_error": "On compounds of Pa to Cm in our tests, with or without rVV10, it missed over 50 measured formation enthalpies by 0.07 to 0.08 eV per atom and 147 volumes by 2.2% on average."}, "notes": ["A learned potential took the relaxation's first steps, and DFT finished it. No distortion of lower symmetry was looked for, except any that an order of spins or orbitals brings, so the crystal may be unstable against one.", "The values with spin–orbit coupling rest on a further run, with no atom moved and the spins started along c. All the others leave it out. With Pa to Cm we haven't tested the coupling's effect on the formation energy against measurement, and it can differ much between functionals and between programs.", "The hull is built from a list of measured and predicted phases of these elements, in the same method. Most of those were relaxed by a learned potential and then loosely by DFT, which in a few left the potential's cell as it was.", "In our tests the cohesive energies of Th to Cm missed by up to 1 eV per atom.", "A label such as Cl1 counts that element's sites, in the structure's order.", "The formation energy is relative to bcc Li, α-Np and Cl₂ molecules.", "A partly filled 5f shell has several states in r²SCAN, and a calculation can end in one that is up to 0.1 eV per atom above the lowest, with another gap and another ranking of the magnetic orders.", "The moments on neptunium are the spins alone, without the orbital moment, which opposes the spin and is usually as large or larger. The real moments on neptunium, and their order, may be quite different, or they may vanish.", "Neptunium has no stable isotope, so this crystal is radioactive.", "Its gap is called direct or indirect in the zone of the magnetic cell, which is twice as large as the crystal's primitive cell and folds its bands. r²SCAN puts the filled 5f levels of neptunium too high and the empty ones too low, so the real gap may be much wider than r²SCAN's, as it was by 1.5 to 2 eV in our tests of three dioxides.", "With spin–orbit coupling a gap in r²SCAN is usually too narrow, so it needn't be nearer the real one than the gap without.", "r²SCAN can choose the wrong magnetic order, or give one to a crystal that really has none."], "caution": "Some of these results are doubtful; see the notes after them.", "structure": {"cell": {"a": 6.163, "c": 11.505}, "sites": [["Li", "4e", 0, 0, 0.3336], ["Np", "2a", 0, 0, 0], ["Cl", "4f", 0.3015, 0.3015, 0], ["Cl", "8j", 0.2998, 0.2998, 0.3312]], "relaxed_in": "r²SCAN", "before_relaxation": {"source": "a calculated one from the Alexandria database", "space_group": "P4_2/mnm", "cell": {"a": 6.232, "c": 11.582}, "sites": [["Li", "4e", 0, 0, 0.3336], ["Np", "2a", 0, 0, 0], ["Cl", "4f", 0.2996, 0.2996, 0], ["Cl", "8j", 0.3018, 0.3018, 0.3322]]}}, "values": {"formation_energy_eV_per_atom": -2.134, "energy_above_hull_meV_per_atom": 0, "cohesive_energy_eV_per_atom": 3.83, "band_gap_eV": 1.74, "gap_is_direct": true, "least_direct_gap_eV": 1.74, "density_g_per_cm3": 3.52, "volume_Å3_per_atom": 24.28, "magnetic_order": "antiferromagnetic", "kind_of_order_is_decided_in_this_method": false, "net_moment_μB_per_formula_unit": 0.0, "formation_energy_with_spin_orbit_eV_per_atom": -2.131, "band_gap_with_spin_orbit_eV": 1.61, "dimensions_of_bonding": 3, "is_polar": false, "nearest_neighbours_Å": {"Li–Cl": 2.58, "Np–Cl": 2.61}, "neighbours": {"Li": "6 Cl (4 at 2.58 and 2 at 2.61 Å) [LiCl₆ octahedron, angles 84 to 95°]", "Np": "6 Cl (4 at 2.61 and 2 at 2.63 Å) [NpCl₆ octahedron, angles 84 to 96°]", "Cl1": "2 Li at 2.58 Å and 1 Np at 2.63 Å", "Cl2": "2 Li at 2.58 and 2.61 Å and 1 Np at 2.61 Å"}, "shortest_distances_of_other_pairs_Å": {"Li–Li": 3.83, "Li–Np": 3.84}, "lowest_mixture_of_other_formulas": [{"formula": "NpCl4", "space_group": "I4_1/amd", "share_of_atoms": 0.556, "formation_energy_eV_per_atom": -2.139, "structure_is_from": "the Materials Project"}, {"formula": "LiCl", "space_group": "Fm-3m", "share_of_atoms": 0.444, "formation_energy_eV_per_atom": -2.071, "structure_is_from": "the Materials Project"}], "energy_above_that_mixture_meV_per_atom": -25}, "notes_on_the_results": {"notes": ["Through its 6 Cl, Li shares edges with 1 Li and 1 Np, and corners with 4 Li (Li–Cl–Li 133°) and 4 Np. Through its 6 Cl, Np shares edges with 2 Li, and corners with 8 Li.", "Another structure of this formula, one built by analogy with a form of Li₂UCl₆, in space group P-31m, lies 6 meV per atom above the crystal.", "Its orders lie further apart than couplings of spins could put them, mostly by their fillings of the 5f orbitals, so the order is in doubt."]}, "run_times": {"relaxation_and_ground_state": ["The learned potential PET-OMat, first guess at the structure, which DFT may not use (18 atoms): 9 s on 4 vCPUs (Intel Xeon).", "r²SCAN single point, 5 runs (18 atoms): from 18 s (36 k-points, light settings) to 96 s (32 k-points, spin-polarised) on 4 vCPUs (Intel Xeon), summing to 4.9 min.", "r²SCAN single point, 6 runs (spin-polarised): from 20 s (36 atoms, 16 k-points, light settings) to 1.7 min (36 atoms, 54 k-points) on 16 vCPUs, summing to 5.5 min.", "r²SCAN relaxation, 3 runs (spin-polarised): from 56 s (36 atoms, 18 k-points, 6 steps) to 1.8 min (36 atoms, 54 k-points, 2 steps) on 16 vCPUs, summing to 4.5 min.", "r²SCAN single point with band energies, 4 runs (36 atoms, spin-polarised): from 19 s (8 k-points, bands at 10 k-points) to 8.1 min (54 k-points, bands at 49 k-points) on 16 vCPUs, summing to 9.7 min.", "r²SCAN+SOC single point with band energies, 2 runs (36 atoms, 8 k-points): 11 min (bands at 10 k-points) and 37 min (with a search for the band edges over many further k-points) on 16 vCPUs.", "Together these used 19 vCPU-hours."]}}